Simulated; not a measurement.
{"formula": "AgCrO4", "space_group": "P2_1/c", "property": "Bader charges", "method": {"name": "r²SCAN, with Bader's analysis of the density", "program": "our DFT code", "known_error": "In our tests on over 100 crystals, our DFT code's and VASP's mean charges of an element differed by 0.01 e in the median, and by about 0.3 e at most, in perchlorates, where our DFT code's match a calculation with all the electrons."}, "notes": ["Sites are numbered by element in the order of the structure's list, and are given only where an element's atoms differ by 0.05 e or more.", "A Bader charge is not an oxidation state: in a salt it's usually smaller, and in an alloy it also counts how the atoms share the space.", "Our own script averages the atoms' charges, and gives any maximum of the density on a bond between two like atoms of a non-metal or metalloid to those atoms."], "values": {"mean_charges_e": {"Ag": 0.9, "Cr": 2.15, "O": -0.76}, "charges_of_unlike_sites_e": {"O1": -0.83, "O2": -0.86, "O3": -0.89, "O4": -0.48}, "mean_basin_volumes_Å3": {"Ag": 18.2, "Cr": 7.2, "O": 14.6}}, "structure": {"cell": {"a": 5.098, "b": 9.093, "c": 7.647, "beta": 108.88}, "sites": [["Ag", "4e", 0.0163, 0.1954, 0.472], ["Cr", "4e", 0.3824, 0.5152, 0.7345], ["O", "4e", 0.1995, 0.6531, 0.7623], ["O", "4e", 0.2184, 0.1401, 0.2146], ["O", "4e", 0.3083, 0.0064, 0.6122], ["O", "4e", 0.4217, 0.5602, 0.5166]], "relaxed_in": "r²SCAN", "starting_structure": "a calculated one from the Alexandria database"}, "ground_state": {"method": "r²SCAN", "program": "our DFT code", "energy_above_hull_meV_per_atom": 92, "magnetic_order": "none"}, "notes_on_the_results": {"notes": ["The remaining notes are on the crystal's structure and ground state.", "Another structure of this formula, one from the Materials Project in space group Cmcm, lies 39 meV per atom below the crystal.", "At its size, the gap in r²SCAN is typically 20 to 40% too narrow, by our tests, and can be under half the real one."]}, "run_times": {"this_property": ["Our DFT code, r²SCAN single point with Bader charges (24 atoms, 108 k-points): 37 s on 16 vCPUs (Intel Xeon)."]}}